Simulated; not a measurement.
{"formula": "CsCo2RhCl8", "space_group": "R-3", "property": "magnetic ground state among collinear orders", "method": {"name": "r²SCAN+U+rVV10 (U = 2.3 eV on Co)", "program": "dft", "known_error": "On oxides and halides with a U in our tests, it told rightly whether a magnet has a net moment or is an antiferromagnet in 158 of 184, missed measured ordered moments by 0.3 μB on average, and gave an order to 10 of 11 that really have none. Its competing phases and elements may have used any of our builds. Put on one zero, their energies agreed within 0.13 meV per atom in nine of ten, but about one magnetic run in fifty ended in another state."}, "notes": ["The moments are spins alone, and a site's is that within a sphere whose radius is about 0.4 of its atom's shortest bond.", "A label such as Cl1 counts that element's sites, in the structure's order.", "In our tests on five chlorides and bromides, the gap in r²SCAN with a U was up to 1.5 eV too narrow."], "caution": "Some of these results are doubtful; see the notes after them.", "values": {"magnetic_order": "ferromagnetic", "kind_of_order_is_decided_in_this_method": false, "net_moment_μB_per_formula_unit": 6.0, "magnetisation_T": 0.24, "site_moments_μB": {"Co": 2.55, "Rh": 0.04, "Cl1": 0.07, "Cl2": 0.04}, "list_of_orders": [{"order": "parallel spins", "energy_meV_per_magnetic_atom": 0}, {"order": "spins opposed in 2/3 of the Co–Co pairs at 5.26 Å and 1/3 at 6.25 Å", "energy_meV_per_magnetic_atom": 0.1}, {"order": "spins opposed in none of the Co–Co pairs at 5.26 Å and all at 6.25 Å", "energy_meV_per_magnetic_atom": 0.1}, {"order": "spins opposed in 2/3 of the Co–Co pairs at 5.26 Å and 2/3 at 6.25 Å", "energy_meV_per_magnetic_atom": 0.2}, {"order": "spins opposed in all of the Co–Co pairs at 5.26 Å and none at 6.25 Å", "energy_meV_per_magnetic_atom": 0.2}]}, "structure": {"cell": {"a": 6.141, "c": 27.09}, "sites": [["Cs", "3a", 0, 0, 0], ["Co", "6c", 0, 0, 0.2383], ["Rh", "3b", 0, 0, 0.5], ["Cl", "6c", 0, 0, 0.3198], ["Cl", "18f", 0.0248, 0.3233, 0.5502]], "relaxed_in": "r²SCAN+U+rVV10 (U = 2.3 eV on Co)", "starting_structure": "a calculated one from the Alexandria database"}, "ground_state": {"method": "r²SCAN+U+rVV10", "program": "dft", "energy_above_hull_meV_per_atom": 65}, "notes_on_the_results": {"notes": ["By their coarse meshes of k-points, the list's energies can be several meV off.", "The lowest orders that were compared lie within 1 meV per magnetic atom of each other, so in this method the crystal would order only below about 10 K, if at all, unless other pairs of spins couple more strongly.", "The magnetic order is undecided, since the lowest states are too close to rank with confidence. One of them has opposed spins and no net moment, and the values are for another.", "This is the lowest state found from 14 collinear starts. The list's distances and energies, per Co, are from rougher runs with fewer k-points, on the structure relaxed from parallel spins. With the full k-points, and relaxed only where that promised a gain, the best other state lies 0.1 meV per Co higher. In the rougher runs, an opposed order at +0.4 meV per Co has a gap in r²SCAN+U+rVV10 that is 0.10 eV wider than parallel spins'. The list leaves out further states, from +0.4 up.", "The electrons with a U may settle in several states, and this is the lowest that a search found in this cell."]}}